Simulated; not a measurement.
{"formula": "La2Zr2O7", "space_group": "Fd-3m", "property": "relaxed structure and ground state", "method": {"name": "rev-vdW-DF2", "program": "VASP 6.6.1", "in_general": "The crystal is relaxed with density functional theory in VASP, a plane-wave PAW code, using rev-vdW-DF2, a nonlocal van der Waals functional, with spin. DFT starts from a learned potential's guess (PET-MAD or PET-OMat) where that lies near the starting structure, and from the starting structure too where the guess goes far. A few collinear magnetic orders are tried wherever a moment survives, and the relaxation keeps the starting symmetry unless such an order lowers it. All this is at 0 K, for perfectly ordered crystals, without zero-point energy, spin–orbit coupling or a Hubbard U. VASP gives the energies, forces and stresses, and our own optimiser moves the atoms and the cell, with the stress corrected for the finite cutoff."}, "values": {"volume_Å3_per_atom": 14.34, "density_g_per_cm3": 6.02, "formation_energy_eV_per_atom": -3.694, "band_gap_eV": 3.96, "least_direct_gap_eV": 3.96, "magnetic_order": "none"}, "structure": {"origin_choice": 2, "cell": {"a": 10.806}, "sites": [["La", "16c", 0, 0, 0], ["Zr", "16d", 0.5, 0.5, 0.5], ["O", "8a", 0.125, 0.125, 0.125], ["O", "48f", 0.4177, 0.125, 0.125]], "relaxed_in": "rev-vdW-DF2", "starting_structure": "a measured one from the Crystallography Open Database", "before_relaxation": {"space_group": "Fd-3m", "origin_choice": 2, "cell": {"a": 10.786}, "sites": [["La", "16c", 0, 0, 0], ["Zr", "16d", 0.5, 0.5, 0.5], ["O", "8a", 0.125, 0.125, 0.125], ["O", "48f", 0.42, 0.125, 0.125]]}}, "measured": ["Measured at an unlisted temperature: a = 10.786 Å (Deiseroth and Müller-Buschbaum, Zeitschrift für anorganische und allgemeine Chemie, 1970; COD 2002248). The relaxed volume is 0.6% larger. In the measured cell, the relaxed fractional coordinates put every atom within 0.03 Å of its measured place."], "notes_on_the_results": {"notes": ["Relaxed La₂Zr₂O₇: space group Fd-3m, 22 atoms in the primitive cell, 14.34 Å³ per atom, 6.02 g/cm³", "Neighbours: La has 8 O (2 at 2.34 and 6 at 2.63 Å, the nearest two 180° apart). Zr has 6 O at 2.11 Å [ZrO₆ octahedron, angles 83 to 97°]. O1 has 4 La at 2.34 Å. O2 has 2 Zr at 2.11 Å (130° apart) and 2 La at 2.63 Å. The shortest La–La distance is 3.82 Å, La–Zr 3.82 Å and Zr–Zr 3.82 Å.", "Formation energy: −3.694 eV per atom, from double hcp La (space group P6_3/mmc), hcp Zr (space group P6_3/mmc) and O₂ molecules.", "Magnetism: no moments survive from a start with parallel spins.", "Band gap (rev-vdW-DF2): 3.96 eV, direct, at Γ."]}, "run_times": {"this_calculation": ["VASP, rev-vdW-DF2 single point, 2 runs (22 atoms): 92 s (16 k-points, spin-polarised, light settings) and 2.9 min (4×4×4 k-mesh) on 32 vCPUs (AMD EPYC).", "The learned potential PET-OMat, finite-difference Hessian to precondition DFT's relaxation (22 atoms): 14 s on 4 vCPUs (AMD EPYC).", "VASP, rev-vdW-DF2 relaxation (22 atoms, 16 k-points, 3 steps): 3.9 min on 32 vCPUs (AMD EPYC).", "VASP, rev-vdW-DF2 single point with band energies (22 atoms, 3×3×3 k-mesh, bands at 25 k-points): 4.7 min on 32 vCPUs (AMD EPYC).", "Together these used 6.9 vCPU-hours."]}}